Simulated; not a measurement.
{"formula": "BiI3", "space_group": "P-31m", "property": "point defect", "of": {"defect": "interstitial Bi"}, "method": {"name": "HSE06 supercell at one k-point, with the atoms held where r²SCAN+rVV10 left them after a search in PBEsol, and corrected for its size", "program": "VASP 6.6.1, with our DFT code for the band gap and the permittivities, and pydefect 0.10.1 for the correction"}, "notes": ["Charges from +3 to −1 were calculated, in a supercell of 48 atoms whose images lie 13.0 Å apart. There, at one mean-value k-point, away from Γ, VASP relaxed 23 defect structures with PBEsol, and then, with r²SCAN+rVV10, the best at each charge that the defect held. A relaxation stops, often at its first step in the second functional, once it is predicted to gain under 4 meV more in the first or 8 meV in the second, and that gain is counted. One that runs out of steps may have up to 50 meV left. The size correction (after Kumagai and Oba) uses a static permittivity of 6.0 to 17.3 by axis.", "Only the nearest neighbours are listed, so longer bonds may be left out.", "In such a compound of Bi, HSE06's gap may be too wide as well as too narrow, and the levels' depths err with it.", "The remaining notes are on the crystal's structure and ground state.", "Without spin–orbit coupling, the gap in r²SCAN+rVV10 of a compound of Pb, Bi or Po can be far wider than the real one, as it is in PbTe and Bi₂Te₃.", "With spin–orbit coupling a gap in r²SCAN+rVV10 is usually too narrow, so it needn't be nearer the real one than the gap without."], "caution": "Some of these results are doubtful; see the notes after them.", "values": {"host_band_gap_eV": 2.88, "stable_charges": [3, 1, -1], "further_charges_may_be_stable": true, "transition_levels": [{"charges": "+3/+1", "above_valence_band_eV": 1.71, "below_conduction_band_eV": 1.17}, {"charges": "+1/-1", "above_valence_band_eV": 1.75, "below_conduction_band_eV": 1.13}]}, "structure": {"cell": {"a": 7.532, "c": 7.001}, "sites": [["Bi", "2c", "1/3", "2/3", 0], ["I", "6k", 0.3336, 0, 0.2572]], "relaxed_in": "r²SCAN+rVV10", "starting_structure": "a calculated one from the Materials Project"}, "ground_state": {"method": "r²SCAN+rVV10", "program": "our DFT code", "energy_above_hull_meV_per_atom": 0, "magnetic_order": "none"}, "notes_on_the_results": {"notes": ["VASP then ran HSE06 on five of the defect's structures and on the perfect cell, with the atoms held. Those are the states that were stable in r²SCAN or might become so, and the hybrid hasn't tested any other charge. The valence-band top is the perfect cell's highest level, moved by r²SCAN's step from its k-point to the true top, and the gap of 2.9 eV is HSE06's by our DFT code. These values leave out spin–orbit coupling, which narrows the ground state's gap by 1.29 eV.", "As the Fermi level rises through the gap, the defect's charge goes from +3 to +1, then −1. (+3/+1) lies 1.71 eV above the valence-band top and 1.17 eV below the conduction-band bottom. It takes more than one electron at once (negative U), and there the charge +2 lies 0.31 eV higher. (+1/−1) lies 1.75 eV above the valence-band top and 1.13 eV below the conduction-band bottom. It takes more than one electron at once (negative U), and there the charge 0 lies 0.28 eV higher.", "Counting from the valence-band top, the study from r²SCAN+rVV10's energies, in the same gap, has (+3/+1) at 1.71 eV; (+1/−1) at 1.76 eV.", "At a charge of +3, it has 6 I at 3.09 Å. At a charge of +1, it has 4 I at 2.91 to 3.42 Å and 1 Bi at 3.05 Å, and 2 I atoms have moved 0.7 to 0.8 Å away from it. At a charge of −1, it has 1 I at 2.78 Å and 2 Bi at 3.02 to 3.05 Å, and one I atom has moved 1.9 Å away from it.", "At a charge of −1 at least one starting structure didn't settle, or rearranged the whole cell, and is left out. The search stops at a charge of +3, though the defect has more electrons to lose. So a level may be missing where the Fermi level is low."], "on_the_method": {"known_error": "This sort of defect wasn't checked systematically, but donors' levels deeper than 0.1 eV were 0.3 eV from measured ones on average, and anion vacancies' 0.5 eV."}}, "run_times": {"this_property": ["Our DFT code, r²SCAN single point, 2 runs (8 atoms): 8 s (36 k-points) and 12 s (150 k-points) on 4 vCPUs (AMD EPYC).", "Our DFT code, r²SCAN single point with band energies, 3 runs (8 atoms, 36 k-points): from 8 s (bands at 3 k-points) to 15 s (bands at 38 k-points) on 4 vCPUs (AMD EPYC), summing to 34 s.", "Our DFT code, HSE06 single point (8 atoms, 36 k-points): 43 s on 16 vCPUs (AMD EPYC).", "Our DFT code, r²SCAN single point with band energies (8 atoms, 4×4×4 k-mesh, bands at 4 k-points): 11 s on 4 vCPUs (AMD EPYC).", "Our DFT code, r²SCAN DFPT Γ-point phonons, permittivity and Born charges with their ground state (8 atoms, 4×4×4 k-mesh, further k-points of its own for the field's response): 37 s on 16 vCPUs (AMD EPYC).", "pydefect, finite-size charge corrections, 29 runs: 2 to 3 s each on 4 vCPUs, summing to 72 s.", "Its runs, timed or not, include those on the perfect crystal, and the semilocal search for the defect's structures."]}}